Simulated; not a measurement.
{"formula": "Fr2ZrI6", "space_group": "Fm-3m", "property": "refractive index and optical absorption", "method": {"name": "r²SCAN+rVV10 by independent particles, moved to HSE06's gap, without excitons, local fields, phonons or spin–orbit coupling", "program": "dft", "known_error": "In our tests on 54 crystals with direct gaps over 1.2 eV, it missed the refractive index measured below the gap by 3% on average, while Abbe numbers were about a quarter too high, and absorption near the edge was often only half the measured."}, "notes": ["If p, d or f levels of I form a band edge, spin–orbit coupling mixes them, which can brighten a weak or forbidden transition, though not one that parity forbids.", "The onsets share the error of HSE06's gap. In our tests on 150 semiconductors to which it gave 1 to 4 eV, HSE06 missed the measured gap by 0.3 eV on average, and was up to about 1 eV too narrow in ionic ones.", "The remaining notes are on the crystal's structure and ground state.", "Nearly all the compounds of Fr from which the hull is built are copies of like elements' compounds, so a missing competing phase is likelier than usual.", "The gap of a halide in r²SCAN+rVV10 is typically 25 to 35% too narrow, by our tests.", "With spin–orbit coupling a gap in r²SCAN+rVV10 is usually too narrow, so it needn't be nearer the real one than the gap without."], "caution": "Some of these results are doubtful; see the notes after them.", "structure": {"cell": {"a": 11.673}, "sites": [["Fr", "8c", 0.25, 0.25, 0.25], ["Zr", "4a", 0, 0, 0], ["I", "24e", 0.2457, 0, 0]], "relaxed_in": "r²SCAN+rVV10", "starting_structure": "a guess, made by putting other elements into another crystal's structure, with its cell estimated from like compounds, by learned potentials and a fit to DFT's volumes"}, "values": {"refractive_index_at_long_wavelengths": 2.13, "electronic_permittivity": 4.56, "refractive_index_at_589_nm": 2.32, "abbe_number": null, "onset_of_direct_absorption_at_1_per_μm_eV": 2.82, "onset_above_band_gap_eV": 0.18, "onset_of_direct_absorption_at_10_per_μm_eV": 2.97, "direct_absorption_at_589_nm_per_μm": 0, "efficiency_of_an_ideal_solar_cell_0.5_μm_thick_by_direct_absorption_percent": 7.1}, "ground_state": {"method": "r²SCAN+rVV10", "program": "dft", "energy_above_hull_meV_per_atom": 0, "magnetic_order": "none"}, "notes_on_the_results": {"notes": ["Every transition is moved up by 0.60 eV, which makes the least direct gap 2.67 eV, as in HSE06. The band gap in HSE06 is 2.64 eV, and without phonons nothing is absorbed between the two.", "The transition across r²SCAN+rVV10's least direct gap, at X, is forbidden or nearly so: its Kane energy 2|p|²/m is under 0.01 eV. The first transition at that point whose mean Kane energy is 1 eV or more lies 0.47 eV higher.", "Up to 10 eV, the mean ε₂, smoothed by 0.1 eV, has 5 peaks, of which the lowest in energy and the most prominent are 6.8 at 3.2 eV, 4.0 at 3.7 eV, 3.4 at 5.2 eV and 5.8 at 7.5 eV.", "The index rises by 0.2308 from 656 to 486 nm, for an Abbe number of 5.7, which doesn't count, since the crystal absorbs at or near those wavelengths.", "Sunlight (AM1.5G) offers 4.6 mA/cm² above the band gap of 2.64 eV, of which a film 500 nm thick on a mirror, with no reflection at its front, absorbs 3.3. With only the radiative loss of a perfect absorber with that gap, a film's efficiency would be 7.1%.", "Spin–orbit coupling, which is left out, narrows the least direct gap by 0.22 eV, and may move the onsets by as much."]}, "run_times": {"this_property": ["HSE06 single point with band energies (9 atoms, 3×3×3 k-mesh, bands at 3 k-points): 35 s on 32 vCPUs (Intel Xeon).", "r²SCAN+rVV10 single point with independent-particle optics, 2 runs (9 atoms, 4×4×4 k-mesh): 53 s (1 k-point for the optics, 26 empty bands) and 4.8 min (71 empty bands, k·p interpolation between the k-points) on 4 vCPUs (Intel Xeon).", "Together these used 41 vCPU-minutes."]}}